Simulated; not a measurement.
{"formula": "Li2TlRhF6", "space_group": "C2/c", "property": "refractive index and optical absorption", "method": {"name": "r²SCAN by independent particles, moved to HSE06's gap, without excitons, local fields, phonons or spin–orbit coupling", "program": "dft", "known_error": "In our tests on 54 crystals with direct gaps over 1.2 eV, it missed the refractive index measured below the gap by 3% on average, while Abbe numbers were about a quarter too high, and absorption near the edge was often only half the measured."}, "notes": ["If p, d or f levels of Tl form a band edge, spin–orbit coupling mixes them, which can brighten a weak or forbidden transition, though not one that parity forbids.", "If this gap lies between the filled and the empty d levels of Rh, excitations within that shell can absorb light far below it.", "The onsets share the error of HSE06's gap. In our tests on 13 compounds of Ru, Rh or Os without moments, to which it gave under 2.3 eV, HSE06's gap was always wider than the measured one, by 0.35 eV on average.", "In our tests on five halides of Tl or Pb, HSE06's gap with the coupling was 0.4 to 1.0 eV narrower than the measured one.", "The remaining notes are on the crystal's structure and ground state.", "In our tests on compounds of Rh, Ir, Pd, Pt or Au with oxygen or a halogen, the gap in r²SCAN was typically 30 to 50% narrower than HSE06's, which may itself be too wide."], "caution": "Some of these results are doubtful; see the notes after them.", "structure": {"cell": {"a": 8.328, "b": 10.577, "c": 6.081, "beta": 89.92}, "sites": [["Li", "8f", 0.1501, 0.1009, 0.329], ["Tl", "4e", 0, 0.4061, 0.25], ["Rh", "4e", 0, 0.8091, 0.25], ["F", "8f", 0.0585, 0.1864, 0.0642], ["F", "8f", 0.1502, 0.3278, 0.6686], ["F", "8f", 0.1559, 0.0555, 0.6679]], "relaxed_in": "r²SCAN", "starting_structure": "a calculated one from the Alexandria database"}, "values": {"refractive_index_at_long_wavelengths": 1.67, "electronic_permittivity": 2.79, "refractive_index_at_589_nm": 1.69, "refractive_index_at_589_nm_by_polarisation": {"at 6° from a": 1.65, "along b": 1.7, "nearly perpendicular to the ab plane": 1.73}, "birefringence_at_long_wavelengths": 0.069, "birefringence_at_589_nm": 0.078, "abbe_number": 39, "onset_of_direct_absorption_at_1_per_μm_eV": 4.44, "onset_above_band_gap_eV": 0.28, "onset_of_direct_absorption_at_10_per_μm_eV": 5.6, "direct_absorption_at_589_nm_per_μm": 0, "efficiency_of_an_ideal_solar_cell_0.5_μm_thick_by_direct_absorption_percent": 0.0}, "ground_state": {"method": "r²SCAN", "program": "dft", "energy_above_hull_meV_per_atom": 41, "magnetic_order": "none"}, "notes_on_the_results": {"notes": ["Every transition is moved up by 1.73 eV, which makes the least direct gap 4.31 eV, as in HSE06. The band gap in HSE06 is 4.17 eV, and without phonons nothing is absorbed between the two.", "The transition across r²SCAN's least direct gap, at Γ, is forbidden or nearly so: its Kane energy 2|p|²/m is under 0.01 eV. The first transition at that point whose mean Kane energy is 1 eV or more lies 2.84 eV higher.", "The polarisations' onsets lie close together: their spread, from where one reaches 1 per μm to where all do, is 0.05 eV.", "Up to 11 eV, the mean ε₂, smoothed by 0.1 eV, has 5 peaks, of which the lowest in energy and the most prominent are 0.48 at 4.7 eV, 0.81 at 5.7 eV, 2.4 at 7.2 eV and 6.4 at 9.3 eV.", "Spin–orbit coupling, which is left out, narrows the least direct gap by 0.07 eV, and may move the onsets by as much."]}, "run_times": {"this_property": ["HSE06 single point with band energies (20 atoms, 36 k-points, bands at 5 k-points): 35 s on 16 vCPUs (Intel Xeon).", "r²SCAN single point with independent-particle optics (20 atoms, 75 k-points, 147 bands, k·p interpolation between the k-points): 92 s on 4 vCPUs (Intel Xeon).", "r²SCAN single point with independent-particle optics (20 atoms, 75 k-points, 1 k-point for the optics, 42 empty bands): 30 s on 4 vCPUs (Intel Xeon).", "Together these used 17 vCPU-minutes."]}}